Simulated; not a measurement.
{"formula": "CsCeCu2Cl8", "space_group": "C2/m", "property": "altermagnetism and spin splitting", "method": {"name": "r²SCAN+U (U = 1 eV on Ce)", "program": "dft", "known_error": "Its classing of a given order agreed with a second analysis for all 137 antiferromagnets in our tests, so it is as sure as the calculated order and structure."}, "notes": ["The remaining notes are on the crystal's structure and ground state.", "r²SCAN binds monovalent Cu in halides too weakly against divalent Cu and the metal, by 0.3 to 0.5 eV for each Cu atom in our tests against measurement. So it makes the real CuCl, CuBr and CuI unstable, and halides with less Cu too stable.", "r²SCAN+U can choose the wrong magnetic order, or give one to a crystal that really has none."], "caution": "The crystal's structure or ground state is in some doubt; see the notes after the results.", "values": {"is_altermagnet": false, "largest_spin_moment_within_a_sphere_μB": 0.96}, "structure": {"cell": {"a": 9.448, "b": 7.499, "c": 10.855, "beta": 92.43}, "sites": [["Cs", "2a", 0, 0, 0], ["Ce", "2c", 0, 0, 0.5], ["Cu", "4i", 0.3864, 0, 0.7072], ["Cl", "4i", 0.2945, 0, 0.5122], ["Cl", "4i", 0.3413, 0, 0.901], ["Cl", "8j", -0.0008, 0.2287, 0.7016]], "relaxed_in": "r²SCAN+U (U = 1 eV on Ce)", "starting_structure": "a calculated one from the Alexandria database"}, "ground_state": {"method": "r²SCAN+U", "program": "dft", "energy_above_hull_meV_per_atom": 98, "magnetic_order": "antiferromagnetic"}, "notes_on_the_results": {"notes": ["In the calculated order, Cu spins are opposed in all of the Cu–Cu pairs at 5.06 Å and in half at 6.03 Å. In the calculated order, Ce spins are opposed in half of the Ce–Ce pairs at 6.03 Å and in all at 7.50 Å. The real crystal's pattern can be another.", "It isn't an altermagnet, since a translation takes one spin's atoms to the other's, which makes the two spins' bands the same at every k-point. None of the orders that were searched is one.", "The remaining notes are on the crystal's structure and ground state.", "The crystal has moments on Cu, which has no U, and in our tests on such compounds so narrow a gap in r²SCAN+U was typically a seventh of HSE06's."]}}